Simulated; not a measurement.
{"formula": "BaMg30CoO32", "space_group": "P4/mmm", "property": "relaxed structure and formation energy", "method": {"name": "r²SCAN+U (U = 2.3 eV on Co)", "program": "dft", "known_error": "On oxides and halides with a U in our tests, it missed measured formation enthalpies by 0.03 eV per atom and volumes by 1% on average. Its competing phases and elements may have used any of our builds. Put on one zero, their energies agreed within 0.13 meV per atom in nine of ten, but about one magnetic run in fifty ended in another state."}, "notes": ["A learned potential took the relaxation's first steps, and DFT finished it. No distortion of lower symmetry was looked for, except any that an order of spins or orbitals brings, so the crystal may be unstable against one.", "The hull is built from a list of measured and predicted phases of these elements, in the same method. Most of those were relaxed by a learned potential and then loosely by DFT, which in a few left the potential's cell as it was.", "The energies of the metals with a U, and of O₂, F₂ and Cl₂, each have a shift that is fitted to measured formation enthalpies.", "A label such as Mg1 counts that element's sites, in the structure's order.", "The formation energy is relative to bcc Ba, hcp Mg, Co's fitted energy and O₂'s fitted energy.", "In our tests on oxides, the gap in r²SCAN with a U missed measured ones by 0.5 eV on average, and was about as often too wide as too narrow.", "r²SCAN+U can choose the wrong magnetic order, or give one to a crystal that really has none."], "caution": "Some of these results are doubtful; see the notes after them.", "structure": {"cell": {"a": 8.555, "c": 8.533}, "sites": [["Ba", "1a", 0, 0, 0], ["Mg", "1c", 0.5, 0.5, 0], ["Mg", "1d", 0.5, 0.5, 0.5], ["Mg", "2e", 0, 0.5, 0.5], ["Mg", "2f", 0, 0.5, 0], ["Mg", "4j", 0.2572, 0.2572, 0], ["Mg", "4k", 0.2501, 0.2501, 0.5], ["Mg", "8s", 0.2582, 0, 0.2572], ["Mg", "8t", 0.2509, 0.5, 0.2511], ["Co", "1b", 0, 0, 0.5], ["O", "2g", 0, 0, 0.2775], ["O", "2h", 0.5, 0.5, 0.2513], ["O", "4i", 0, 0.5, 0.2548], ["O", "4l", 0.2785, 0, 0], ["O", "4m", 0.2599, 0, 0.5], ["O", "4n", 0.2556, 0.5, 0], ["O", "4o", 0.252, 0.5, 0.5], ["O", "8r", 0.2493, 0.2493, 0.2497]], "relaxed_in": "r²SCAN+U (U = 2.3 eV on Co)", "before_relaxation": {"source": "a calculated one from the Materials Project", "space_group": "P4/mmm", "cell": {"a": 8.66, "c": 8.601}, "sites": [["Ba", "1a", 0, 0, 0], ["Mg", "1c", 0.5, 0.5, 0], ["Mg", "1d", 0.5, 0.5, 0.5], ["Mg", "2e", 0, 0.5, 0.5], ["Mg", "2f", 0, 0.5, 0], ["Mg", "4j", 0.2576, 0.2576, 0], ["Mg", "4k", 0.2491, 0.2491, 0.5], ["Mg", "8s", 0.2578, 0, 0.258], ["Mg", "8t", 0.2509, 0.5, 0.2514], ["Co", "1b", 0, 0, 0.5], ["O", "2g", 0, 0, 0.2812], ["O", "2h", 0.5, 0.5, 0.2516], ["O", "4i", 0, 0.5, 0.2555], ["O", "4l", 0.2787, 0, 0], ["O", "4m", 0.2575, 0, 0.5], ["O", "4n", 0.2558, 0.5, 0], ["O", "4o", 0.2515, 0.5, 0.5], ["O", "8r", 0.2492, 0.2492, 0.2497]]}}, "values": {"formation_energy_eV_per_atom": -2.901, "energy_above_hull_meV_per_atom": 86, "band_gap_eV": 2.79, "density_g_per_cm3": 3.82, "volume_Å3_per_atom": 9.76, "magnetic_order": "ferromagnetic", "kind_of_order_is_decided_in_this_method": false, "net_moment_μB_per_formula_unit": 3.0, "dimensions_of_bonding": 3, "is_polar": false, "nearest_neighbours_Å": {"Co–O": 1.9, "Mg–O": 1.9, "Ba–O": 2.37}, "neighbours": {"Ba": "6 O (2 at 2.37 and 4 at 2.38 Å) [BaO₆ octahedron]", "Mg1, Mg2 and Mg3": "6 O at 2.05 to 2.16 Å [MgO₆ octahedron]", "Mg4": "6 O (2 at 1.90, 2 at 2.17 and 2 at 2.19 Å, the nearest two 180° apart) [MgO₆ octahedron, uneven bonds]", "Mg5, Mg6, Mg7 and Mg8": "6 O at 2.07 to 2.22 Å [MgO₆ octahedron, angles 85 to 99°]", "Co": "6 O (2 at 1.90 and 4 at 2.22 Å, the nearest two 180° apart) [CoO₆ octahedron, uneven bonds]", "O1": "1 Co at 1.90 Å, 4 Mg at 2.22 Å and 1 Ba at 2.37 Å", "O2, O3, O6, O7 and O8": "6 Mg at 2.07 to 2.19 Å", "O4": "5 Mg (1 at 1.90, 2 at 2.20 and 2 at 2.21 Å) and 1 Ba at 2.38 Å", "O5": "5 Mg (1 at 2.05, 2 at 2.07 and 2 at 2.14 Å) and 1 Co at 2.22 Å"}, "shortest_distances_of_other_pairs_Å": {"Mg–Mg": 2.93, "Mg–Co": 3.03, "Ba–Mg": 3.11}, "lowest_mixture_of_other_formulas": [{"formula": "MgO", "space_group": "Fm-3m", "share_of_atoms": 0.891, "formation_energy_eV_per_atom": -3.047, "structure_is_from": "the Materials Project"}, {"formula": "Mg3CoO4", "space_group": "Pm-3m", "share_of_atoms": 0.062, "formation_energy_eV_per_atom": -2.597, "structure_is_from": "the Materials Project"}, {"formula": "Ba2CoO3", "space_group": "C2/c", "share_of_atoms": 0.047, "formation_energy_eV_per_atom": -2.372, "structure_is_by_analogy": true}], "energy_above_that_mixture_meV_per_atom": 86}, "notes_on_the_results": {"notes": ["Another state ties with parallel spins, which are shown by convention.", "Through its 6 O, Ba shares edges with 12 Mg, and corners with 4 Mg and 2 Co. Through its 6 O, each Mg shares edges with 0 to 1 Ba, 10 to 12 Mg and 0 to 1 Co, and corners with 0 to 2 Ba, 4 to 6 Mg (Mg–O–Mg 171 to 180°) and 0 to 2 Co. Through its 6 O, Co shares edges with 12 Mg, and corners with 2 Ba and 4 Mg.", "No other structure of this formula was found to lie lower.", "The magnetic order is undecided, since the lowest states are too close to rank with confidence. The spins lie 8.5 Å or more apart and hardly couple, so they would be paramagnetic at all but the lowest temperatures.", "The gap depends on the order: in r²SCAN+U and on the same k-points, another state, with opposed spins and no net moment, has a gap that is 0.29 eV wider.", "Occupations of the d shells' natural orbitals, out of 1 for each spin, with U = 2.3 eV on Co: Co, majority 1.00 × 4, 0.98 and minority 0.99 × 2, 0.18, 0.09, 0.06.", "The electrons with a U may settle in several states, and this is the lowest that a search found in this cell. The orbitals with a U have less symmetry than the starting structure, and the atoms were free to follow.", "Whether the band gap is direct is left open, since the calculated cell is nearly 32 copies of a smaller one, whose bands it folds together."]}, "run_times": {"relaxation_and_ground_state": ["The learned potential PET-OMat, first guess at the structure, which DFT may not use (64 atoms): 16 s on 4 vCPUs (AMD EPYC).", "r²SCAN+U single point, 3 runs (64 atoms, 3×3×3 k-mesh, spin-polarised): 57 to 75 s each on 16 vCPUs (Intel Xeon), summing to 3.3 min.", "r²SCAN+U search for the lowest filling of the orbitals (64 atoms, 4 k-points, spin-polarised, light settings): 5.5 min on 16 vCPUs (Intel Xeon).", "r²SCAN+U search for the lowest filling of the orbitals, 2 runs (64 atoms, 4 k-points, spin-polarised, light settings): 53 s to 7.7 min each on 4 vCPUs (Intel Xeon).", "r²SCAN+U single point, 14 runs: from 18 s (64 atoms, 3×3×3 k-mesh, spin-polarised, light settings) to 56 s (128 atoms, 8 k-points, spin-polarised, light settings) on 16 vCPUs (Intel Xeon), summing to 8.0 min.", "r²SCAN+U relaxation, 5 runs (spin-polarised): from 33 s (64 atoms, 3×3×3 k-mesh, 2 steps) to 4.6 min (64 atoms, 3×3×3 k-mesh, 7 steps) on 16 vCPUs (Intel Xeon), summing to 9.1 min.", "r²SCAN+U single point with band energies, 2 runs (64 atoms, 54 k-points, spin-polarised): 95 s (bands at 35 k-points) and 2.5 min (bands at 39 k-points) on 16 vCPUs (Intel Xeon).", "Together these used 8.6 vCPU-hours."]}}